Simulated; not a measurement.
{"fragment": "O2", "formula": "O2", "covered_by": "CH2CHCH2*, 2 in the cell, or 2.0 a nm²", "face": "Rh(111)", "about": "Part of a network of reactions for the thermal atomic layer deposition of Rh on itself. The slab was cut from the crystal at rev-vdW-DF2's lattice (a = 3.811 Å), and is 6.6 Å thick, with its lowest 50% of atoms held. In rev-vdW-DF2's tests of this slab with Cl, CO and an adatom, a finer k-mesh than the energies' moved an energy of adsorption by up to 0.01 eV (0.6%), a wider cell (where the site was the same) by 0.04 eV (2.1%), and more held layers by 0.06 eV (3.0%), where the percentages are of those energies' mean size. The clean slab has no moment in rev-vdW-DF2, but r²SCAN+rVV10 has a magnetic state that is 3 meV an atom lower, which isn't used.", "method": "Plane-wave PAW DFT in our DFT code. rev-vdW-DF2 made the structures and vibrations, from starts that learned potentials proposed, and r²SCAN+rVV10, optB88-vdW and RPBE are single points on those structures. optB88-vdW is close kin to rev-vdW-DF2, so their agreement shows little. RPBE has no dispersion, so it binds large fragments too weakly, to the slab and to each other. A star marks what is adsorbed. Energies are electronic, with no zero-point energy unless they say so. PET-MAD ran with D3 dispersion. The slab is Rh64, with its lowest 32 atoms held, in a cell of 1.01 nm² by 22.5 Å, with a dipole correction. Its k-mesh is 2×2 shifted for structures and 3×3 shifted for energies, which are extrapolated from a Gaussian smearing of 0.2 eV. Each energy had a search for lower electronic states. rev-vdW-DF2's also tested for a magnet, and the other methods have spin only where it found one. In a bond or a structure the slab's atoms are marked (s) and the layer's (l), and z is from the slab's highest atom under the layer alone. Atoms count as bonded within 1.22 times the sum of their covalent radii plus 0.1 Å, and hollows of different stacking aren't told apart. Wavenumbers are with the slab held still, so by the reduced mass the stretch of a bond to one of its atoms is too low, by up to about half where that atom is much the lighter. The layer is held still too, so the stretch of a heavy atom's bond to one of its light atoms can be several times too low. The layer's copies are spectators, and whatever the equation names is added to them. Every structure has that same count, which stay whole on the slab but are arranged anew, and its energy is taken against the layer alone, as its own search arranged it, which needn't be the lowest way. What is added can squeeze the spectators into the rest of a small cell, which can cost more than on a wide face at this coverage. Only a metal atom that is added, bare or in a complex, may bond to spectators, and not if one of its ligands is their like. Any other bond to one counts as another species, and so as another step. Whether such a layer would form, or last at a process's temperature, isn't tested here.", "the_layer_alone_in_rev-vdW-DF2": {"copies_by_their_bonds": {"C to 1 Rh (×3)": 2}}, "known_errors": ["Against 9 binding energies of H, O and small molecules on Ru, Rh and Ir, derived from measurements, the mean absolute error was 0.33 eV (29% of the mean size) in rev-vdW-DF2, 0.49 (43%) in r²SCAN+rVV10, 0.33 (29%) in optB88-vdW and 0.29 (25%) in RPBE. In rev-vdW-DF2, all of them were too strong. RPBE's error is mostly that of NH₃ and two alkanes, which it binds too weakly or not at all. In rev-vdW-DF2, 7 differences between them of over 0.2 eV (0.61 on average) were 25% off, and 100% had the right sign. So rev-vdW-DF2 missed our pass mark (0.2 eV and 25%, with differences under 50% off and 85% right in sign). Trends between faces are barely tested. No measured case had a halogen, a precursor or a large ligand, or was on Mo or a compound.", "That check is of clean faces. Among spectators only two values were checked, water's binding among O on Ru and CO's barrier to burning among O on Rh (with 0.44 of a layer, against the measured 0.5), and the mean absolute error was 0.18 eV (20% of the mean size) in rev-vdW-DF2, 0.33 (37%) in r²SCAN+rVV10, 0.18 (21%) in optB88-vdW and 0.27 (30%) in RPBE. These are too few for a pass.", "A lower arrangement may exist. A fragment that is no step's reactant has seldom had such a start.", "Of 161 random states and tops on covered faces, a search twice as long from another seed found one lower by over 0.1 eV for 29 (18%), by 1.12 eV at most, and only a higher one for 25. It found one for 1 of the 2 that had none.", "In 14 random cases with no spin in the narrower cells, VASP's r²SCAN+rVV10 gave the saddles' heights over their two ends within 0.008 eV of this program's on average (1.0% of their mean size), and 0.04 eV at worst."], "search": "The learned potential PET-MAD relaxed 56 starts, and then 32 changes to the lowest. The starts brought the free molecule down onto the layer or into a hole in it, or took its poses from the clean face, so a lower form may lie behind a barrier. Some were set aside, as it broke up (1 start). Another learned potential relaxed the lowest again. DFT relaxed 5 of the proposed structures.", "reaction": "O2(g) → O2*", "its_energy_eV": {"covered": {"rev-vdW-DF2": -1.85, "r²SCAN+rVV10": -1.87, "optB88-vdW": -1.89, "RPBE": -0.95, "range": "0.94 eV, 57% of their mean size (0.04 eV without RPBE)", "signs": "agree"}}, "in_rev-vdW-DF2": {"bonded": "O to 2 Rh; O to 1 Rh", "bonds_to_the_slab_Å": {"O1–Rh(s)": [2.08, 2.12], "O2–Rh(s)": [1.97]}, "own_bonds_Å": {"O1–O2": 1.45}, "bader_charge_e": -0.81, "bader_charges_e": {"O1": -0.42, "O2": -0.4}, "work_function_eV": {"the_layer_alone": 4.41, "with_it": 4.64}, "wavenumbers_cm-1": "178 217 284 370 466 625", "to_the_nearest_spectators_Å": ["O2–H(l) 2.28", "O2–H(l) 2.95"], "structure_Å": "O1 0.00 0.00 1.49; O2 -0.07 1.43 1.72; Rh(s) 1.37 -0.23 -0.12; Rh(s) -1.30 -0.26 -0.12; Rh(s) 0.04 2.13 -0.12; H(l) 2.06 1.91 2.37; H(l) -0.56 4.26 2.41"}, "notes": ["So that value says nothing of the layer's effect, and isn't given."], "run_times": ["a search for a fragment's layers with the learned potential PET-MAD (136 atoms): 3,012 s on 16 vCPUs (AMD EPYC).", "anneals by molecular dynamics, and relaxations with a learned potential, and not DFT (80 atoms): 85 s on one shared H100.", "relaxations with a learned potential, and not DFT, 2 runs (80 to 82 atoms): 2 to 3 s each on one shared H100.", "rev-vdW-DF2 relaxation of a slab in our DFT code, 10 runs (80 to 82 atoms): 67 to 422 s each on 16 vCPUs (AMD EPYC, Intel Xeon).", "rev-vdW-DF2 single point on a slab in our DFT code, with a search for lower electronic states, 4 runs (80 to 82 atoms): 34 to 1,005 s each on 16 vCPUs (AMD EPYC, Intel Xeon).", "a search for a fragment's poses with the learned potential PET-MAD (66 atoms): 126 s on 16 vCPUs (AMD EPYC).", "a search for a fragment's poses among spectators with the learned potential PET-MAD (82 atoms): 189 s on 16 vCPUs (Intel Xeon).", "r²SCAN+rVV10 single point on a slab in our DFT code, with a search for lower electronic states, 2 runs (80 to 82 atoms): 139 to 276 s each on 16 vCPUs (AMD EPYC).", "optB88-vdW single point on a slab in our DFT code, with a search for lower electronic states, 2 runs (80 to 82 atoms): 52 to 151 s each on 16 vCPUs (AMD EPYC, Intel Xeon).", "RPBE single point on a slab in our DFT code, with a search for lower electronic states, 2 runs (80 to 82 atoms): 37 to 39 s each on 16 vCPUs (AMD EPYC).", "rev-vdW-DF2 force constants of an adsorbate by finite differences in our DFT code (82 atoms): 203 s on 16 vCPUs (AMD EPYC)."]}